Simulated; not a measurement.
{"series": "CH2* → CH* + H* on TaSi₂(10-12)", "what_changes": "the layer that covers the face", "about": "These values are gathered from the members' own records, and the series may have further members that aren't given here. A pair of members is compared in the methods that have both. The methods disagree on it if two put it in opposite orders, each by more than any stated margin, and it's otherwise too close to tell if one is within that margin. Signs are counted likewise. A percentage is null where the mean size is within the margin. Agreement between methods doesn't show that they're right.", "quantities": [{"quantity": "the top above the reactants, in eV", "methods_and_checks": ["Plane-wave PAW DFT. rev-vdW-DF2 made the structures and vibrations, from starts that learned potentials proposed, and r²SCAN+rVV10, optB88-vdW and RPBE are single points on those structures. optB88-vdW is close kin to rev-vdW-DF2, so their agreement shows little. RPBE has no dispersion, so it binds large fragments too weakly, to the slab and to each other. A star marks what is adsorbed. Energies are electronic, with no zero-point energy unless they say so. PET-MAD ran with D3 dispersion. A covered cell keeps its whole layer, and no barrier to getting through that is counted. Against 15 barriers of small molecules on Ru, Rh, Ir and NiAl, derived from measurements (three are those of functionals that match molecular beams, one of them RPBE), the mean absolute error was 0.41 eV (46% of the mean size) in rev-vdW-DF2, 0.50 (55%) in r²SCAN+rVV10, 0.35 (39%) in optB88-vdW and 0.16 (18%) in RPBE. On average rev-vdW-DF2 put the 7 from the gas 0.56 eV (77%) too low, the 5 splittings on the surface 0.29 eV (31%) too low and the 3 recombinations 0.28 eV (22%) too high. In rev-vdW-DF2, 29 differences between them of over 0.2 eV (0.87 on average) were 58% off, and 86% had the right sign. So rev-vdW-DF2 missed our pass mark (0.2 eV and 25%, with differences under 50% off and 85% right in sign). RPBE met it. Trends between faces are barely tested. No measured case had a halogen, a precursor or a large ligand, or was on Mo or a silicide. That check is of clean faces. Among spectators only two values were checked, water's binding among O on Ru and CO's barrier to burning among O on Rh (with 0.44 of a layer, against the measured 0.5), and the mean absolute error was 0.18 eV (20% of the mean size) in rev-vdW-DF2, 0.33 (37%) in r²SCAN+rVV10, 0.18 (21%) in optB88-vdW and 0.27 (30%) in RPBE. These are too few for a pass."], "members": [{"member": "none", "rev-vdW-DF2": 0.52, "r²SCAN+rVV10": 0.55, "optB88-vdW": 0.58, "RPBE": 0.54}, {"member": "Si*, 24 in the cell, or 15.7 a nm²", "note": "On the lowest proposed path DFT couldn't converge this step's saddle, so the barrier is only an estimate, which may be too high or too low. Its own record lists doubts. ", "rev-vdW-DF2": 1.76, "r²SCAN+rVV10": 1.87, "optB88-vdW": 1.97, "RPBE": 1.87}], "agreement": {"margin": 0.05, "all methods but RPBE": {"on_each_member's_sign": {"agree": 2, "disagree": 0}, "on_each_pair's_order": {"agree": 1, "disagree": 0}}, "all methods": {"on_each_member's_sign": {"agree": 2, "disagree": 0}, "on_each_pair's_order": {"agree": 1, "disagree": 0}}, "r²SCAN+rVV10 against rev-vdW-DF2": {"on_each_member's_sign": {"agree": 2, "disagree": 0}, "on_each_pair's_order": {"agree": 1, "disagree": 0}, "mean_difference": 0.07, "mean_absolute_difference_as_percent_of_the_mean_size": 6.1, "mean_absolute_difference_in_changes_between_members_as_percent_of_their_mean_size": 6.5}, "optB88-vdW against rev-vdW-DF2": {"on_each_member's_sign": {"agree": 2, "disagree": 0}, "on_each_pair's_order": {"agree": 1, "disagree": 0}, "mean_difference": 0.135, "mean_absolute_difference_as_percent_of_the_mean_size": 11.8, "mean_absolute_difference_in_changes_between_members_as_percent_of_their_mean_size": 12.1}, "RPBE against rev-vdW-DF2": {"on_each_member's_sign": {"agree": 2, "disagree": 0}, "on_each_pair's_order": {"agree": 1, "disagree": 0}, "mean_difference": 0.065, "mean_absolute_difference_as_percent_of_the_mean_size": 5.7, "mean_absolute_difference_in_changes_between_members_as_percent_of_their_mean_size": 7.3}}}]}